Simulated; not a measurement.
{"formula": "Zr2FeRh", "space_group": "P4/mmm", "property": "magnetic moments under pressure", "method": {"name": "r²SCAN, from cells of slightly less and more volume with the shape and atoms relaxed, at 0 K", "program": "dft", "known_error": "In our tests of r²SCAN on three strongly magnetic metals, the net moment's fall with pressure was within 12% of the measured one in two of them, but three times too small in YFe₂, and in 29 crystals whose d ln m/d ln V was 1 or more, another meta-GGA found no magnetic order in half, and typically differed by a factor of two in the rest."}, "notes": ["The remaining notes are on the crystal's structure and ground state.", "r²SCAN puts the magnetic metals Cr, Fe and Co too low in energy beside many of their compounds, so one that has been made can seem unstable, most of all where that element is among its competing phases.", "r²SCAN can give a metal moments that are too large, or that the real one lacks, and can choose the wrong order."], "structure": {"cell": {"a": 3.236, "c": 6.501}, "sites": [["Zr", "2g", 0, 0, 0.2412], ["Fe", "1c", 0.5, 0.5, 0], ["Rh", "1d", 0.5, 0.5, 0.5]], "relaxed_in": "r²SCAN", "starting_structure": "a guess, made by putting other elements into a known structure and scaling its cell"}, "values": {"log_moment_slope_with_log_volume": 2.64, "hydrostatic_bulk_modulus_GPa": 149}, "ground_state": {"method": "r²SCAN", "program": "dft", "energy_above_hull_meV_per_atom": 45, "magnetic_order": "ferromagnetic"}, "notes_on_the_results": {"notes": ["With 2% less and more volume (steps of 0.02 in ln V), and the shape and atoms relaxed, in the same magnetic order, the pressure changes by +3.13 and −2.85 GPa, which is a bulk modulus of 149 GPa. Each 1% of volume changes a by 0.34% and c by 0.32%.", "The integral of the spin density's size, which is 0.72 μB per atom, changes by −5.04% when squeezed and by +5.51% when stretched, so d ln m/d ln V is 2.64. The net moment changes by −0.011 and +0.016 μB per formula unit."]}, "run_times": {"this_property": ["r²SCAN relaxation in a fixed cell, 5 runs (4 atoms, 3,072 k-points, spin-polarised): from 13 s (2 steps) to 25 s (3 steps) on 16 vCPUs, summing to 82 s."]}}